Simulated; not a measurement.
{"series": "Mo(CH3)Cl3*, on the clean faces of conductors", "what_changes": "the face", "about": "These values are gathered from the members' own records, and the series may have further members that aren't given here. A pair of members is compared in the methods that have both. The methods disagree on it if two put it in opposite orders, each by more than any stated margin, and it's otherwise too close to tell if one is within that margin. Signs are counted likewise. A percentage is null where the mean size is within the margin. Agreement between methods doesn't show that they're right.", "quantities": [{"quantity": "the energy of Mo(solid) + CH4(g) + 3 HCl(g) → Mo(CH3)Cl3* + 2 H2(g), in eV", "methods_and_checks": ["Plane-wave PAW DFT. rev-vdW-DF2 made the structures and vibrations, from starts that learned potentials proposed, and r²SCAN+rVV10, optB88-vdW and RPBE are single points on those structures. optB88-vdW is close kin to rev-vdW-DF2, so their agreement shows little, and RPBE has no dispersion, so it binds large fragments too weakly. A star marks what is adsorbed. Each fragment is alone in its cell on a clean face, where a film that grows is crowded and rough. Energies are electronic, with no zero-point energy unless they say so. Against 9 binding energies of H, O and small molecules on Ru, Rh and Ir, derived from measurements, the mean absolute error was 0.33 eV (29% of the mean size) in rev-vdW-DF2, 0.49 (43%) in r²SCAN+rVV10, 0.33 (29%) in optB88-vdW and 0.29 (25%) in RPBE. In rev-vdW-DF2, all of them were too strong. RPBE's error is mostly that of NH₃ and two alkanes, which it binds too weakly or not at all. In rev-vdW-DF2, 7 differences between them of over 0.2 eV (0.61 on average) were 25% off, and 100% had the right sign. So rev-vdW-DF2 missed our pass mark (0.2 eV and 25%, with differences under 50% off and 85% right in sign). Trends between faces are barely tested. No measured case had a halogen, a precursor or a large ligand, or was on Mo or a compound. In all 26 whole reactions that were checked against tabulated enthalpies (of metal halides, carbonyls and RuO₄), all four methods put the way from the gaseous precursor to the film too far uphill, by a mean 1.6 to 1.9 eV a molecule (47% to 57% of the mean size). Their spread doesn't show this error, and how it's shared among the steps is unknown."], "members": [{"member": "Mo(110)", "rev-vdW-DF2": -4.27, "r²SCAN+rVV10": -4.65, "optB88-vdW": -4.43, "RPBE": -2.42}, {"member": "Mo(111)", "note": "In DFT 1 of its 2 starts didn't stay whole, and the lowest of those became Mo(CH3)Cl* + 2 Cl*, so this minimum may be a high and short-lived one, whose energy is no guide to how strongly the face binds it.", "rev-vdW-DF2": -5.51, "r²SCAN+rVV10": -6.12, "optB88-vdW": -5.59, "RPBE": -3.61}], "agreement": {"margin": 0.05, "all methods but RPBE": {"on_each_member's_sign": {"agree": 2, "disagree": 0}, "on_each_pair's_order": {"agree": 1, "disagree": 0}}, "all methods": {"on_each_member's_sign": {"agree": 2, "disagree": 0}, "on_each_pair's_order": {"agree": 1, "disagree": 0}}, "r²SCAN+rVV10 against rev-vdW-DF2": {"on_each_member's_sign": {"agree": 2, "disagree": 0}, "on_each_pair's_order": {"agree": 1, "disagree": 0}, "mean_difference": -0.495, "mean_absolute_difference_as_percent_of_the_mean_size": 10.1, "mean_absolute_difference_in_changes_between_members_as_percent_of_their_mean_size": 18.5}, "optB88-vdW against rev-vdW-DF2": {"on_each_member's_sign": {"agree": 2, "disagree": 0}, "on_each_pair's_order": {"agree": 1, "disagree": 0}, "mean_difference": -0.12, "mean_absolute_difference_as_percent_of_the_mean_size": 2.5, "mean_absolute_difference_in_changes_between_members_as_percent_of_their_mean_size": 6.5}, "RPBE against rev-vdW-DF2": {"on_each_member's_sign": {"agree": 2, "disagree": 0}, "on_each_pair's_order": {"agree": 1, "disagree": 0}, "mean_difference": 1.87, "mean_absolute_difference_as_percent_of_the_mean_size": 38.3, "mean_absolute_difference_in_changes_between_members_as_percent_of_their_mean_size": 4.0}}}]}